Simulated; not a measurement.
{"formula": "Cs2BeF4", "space_group": "P2_1/c", "property": "point defect", "of": {"defect": "Be vacancy"}, "method": {"name": "r²SCAN supercell at one k-point, searched from several starting structures in PBEsol, corrected for its size, and set against HSE06's band edges", "program": "VASP 6.6.1, with our DFT code for the band edges and the permittivity, and pydefect 0.10.1 for the correction"}, "notes": ["Each charge's spin was chosen at a k-point that splits degenerate levels, and in PBEsol unless another came close there, so a higher one may be the true one. Only the nearest neighbours are listed, so longer bonds may be left out.", "The remaining notes are on the crystal's structure and ground state.", "The gap of a halide in r²SCAN is typically 25 to 35% too narrow, by our tests."], "caution": "Some of these results are doubtful; see the notes after them.", "values": {"stable_charges": null, "transition_levels": null, "formation_energy_with_fermi_level_at_valence_band_top_eV": null, "formation_energy_with_fermi_level_in_mid_gap_eV": null}, "structure": {"cell": {"a": 6, "b": 9.622, "c": 11.368, "beta": 119.51}, "sites": [["Cs", "4e", 0.1377, 0.1612, 0.4116], ["Cs", "4e", 0.4173, -0.0364, 0.1858], ["Be", "4e", 0.1757, 0.7171, 0.9063], ["F", "4e", 0.0264, 0.6589, 0.4213], ["F", "4e", -0.0186, 0.6165, 0.7962], ["F", "4e", 0.3232, 0.6384, 0.0444], ["F", "4e", 0.3689, 0.7301, 0.3625]], "relaxed_in": "r²SCAN", "starting_structure": "a guess, made by putting other elements into another crystal's structure, and relaxing or resizing it with learned potentials"}, "ground_state": {"method": "r²SCAN", "program": "our DFT code", "energy_above_hull_meV_per_atom": 23, "magnetic_order": "none"}, "notes_on_the_results": {"notes": ["Charges from +2 to −2 were calculated, in a supercell of 56 atoms whose images lie 11.3 Å apart. There, at one mean-value k-point, away from Γ, VASP relaxed 36 defect structures with PBEsol, and then, with r²SCAN, the best at each charge that the defect held. A relaxation stops, often at its first step in the second functional, once it is predicted to gain under 4 meV more in the first or 8 meV in the second, and that gain is counted. One that runs out of steps may have up to 50 meV left. The size correction (after Kumagai and Oba) uses a static permittivity taken as 5.7 to 7.1 by axis. In our DFT code's perturbation theory with r²SCAN a polar vibration is too near zero in frequency to fix the permittivity, and that vibration is taken as real and very soft.", "The band edges are HSE06's, by our DFT code, 8.5 eV apart. Aligned by the mean electrostatic potential, HSE06's valence-band top lies 1.08 eV below r²SCAN's, and its conduction-band bottom 0.14 eV above r²SCAN's, whose gap is 7.30 eV with the supercell's settings. Unless it is said below, a deep level stays put while those edges move, so its depth changes by that edge's shift.", "The defect's levels aren't settled, since at a charge of +2, +1 and 0 a run didn't finish or didn't settle.", "The study goes on without counting those runs of the defect, so none of the numbers below is settled. That leaves no calculated state at a charge of +1, though one there may be stable. It may lie far lower, so any formation energy below may be far too high, and any charge beyond those that were calculated is a guess. As the Fermi level rises through the gap, the defect's charge goes from +2 to 0, then −1, then −2. (+2/0) isn't settled: at a charge of +1, a state that holds its electron may be missing. Whatever that state's energy, the charges +2 and 0 cross 0.39 eV above the valence-band top and 8.13 eV below the conduction-band bottom. The charge of 0 may not be stable at all, since the state at a charge of +1 may lie lower. (0/−1) lies 2.58 eV above the valence-band top and 5.95 eV below the conduction-band bottom. (−1/−2) lies 3.27 eV above the valence-band top and 5.25 eV below the conduction-band bottom.", "At a charge of −2, one F atom nearby moves 1.1 Å away from the site, and then has 4 Cs at 2.77 to 2.93 Å and 2 F at 3.01 to 3.14 Å, while 2 other F atoms move 0.6 to 0.8 Å away from the site. At a charge of −1, with one unpaired electron and 98% of the atoms' spin on two F, one Cs atom nearby moves 1.0 Å towards the site, and then has 7 F at 2.94 to 3.40 Å. At a charge of 0, with two unpaired electrons and 99% of the atoms' spin on four F, its 4 nearest F (at first 1.56 Å away) move by up to 0.3 Å outwards and 0.2 Å inwards. At a charge of +2, one F atom nearby moves 1.2 Å, and then has 1 F at 1.41 Å, while 3 other F atoms move 0.6 to 1.1 Å, and 4 atoms have between them formed 2 F–F bonds of 1.41 Å.", "Formation energy, not settled: −0.40 eV with the Fermi level in mid-gap (1.49 eV at the valence-band top and −8.93 eV at the conduction-band bottom), under the conditions of growth that favour the defect most, with a chemical potential, counted from the element at 0 K, of −9.08 eV for Be, in equilibrium with F₂ gas at 1000 K and 1 bar and solid Cs₃BeF₅ (structure by analogy). Under the conditions that favour it least, it costs 9.08 eV more. Where the energy is below zero, the defect would form until it had moved the Fermi level.", "At a charge of −1 the defect can capture an electron from the conduction-band bottom, which frees 5.25 eV. Its luminescence isn't settled, since its levels aren't, so these numbers are only for information. The atoms then rearrange, by 16.6 amu^½ Å in mass-weighted distance, and give 3.03 eV to phonons, so the emission peaks at 2.22 eV. Of that relaxation, 0.65 eV is the correction for the cell's size, mostly for the ions' polarisation beyond it. The motion and its forces are only those within the cell. An atom moves by 1.5 Å or more, so that distance is too long if a like site lies nearer. By the forces that set off that motion, the phonons' mean energy is 49 meV, and so the Huang–Rhys factor is 62. That makes the band 0.91 eV wide at half its height in the cold, and 1.05 eV at 300 K. The two states' parabolas cross 0.41 eV up, which is the classical barrier to capture without light. Any error in HSE06's gap passes into these energies.", "At a charge of +2, +1 and 0 at least one starting structure didn't settle, or rearranged the whole cell, and is left out. At a charge of 0 or above, the vacancy's holes can bond the anions around it in many ways. So further starting structures brought those anions together, or moved one towards the empty site. The most promising new structures, if any, were also relaxed in r²SCAN, and count where it finds them clearly lower. A still lower one isn't ruled out.", "These further numbers aren't settled. With a calculated band mass of 0.51 free-electron masses, a hydrogen-like model would bind the electron at a charge of +1 by roughly 0.64 eV, though it doesn't hold for so tight an orbit.", "The remaining notes are on the crystal's structure and ground state.", "The crystal's relaxation moved far from the starting structure.", "The crystal lies 23 meV per atom above another structure of this formula, one from the Materials Project in space group Pnma."], "on_the_method": {"known_error": "This sort of defect wasn't checked systematically, but donors' levels deeper than 0.1 eV were 0.4 eV from measured ones on average, and anion vacancies' 0.6 eV; formation energies were 0.5 eV off for Schottky and Frenkel pairs, nearly all in halides, and a like calculation of neutral oxygen vacancies was 0.8 eV off."}}, "run_times": {"this_property": ["Our DFT code, r²SCAN single point (28 atoms, 16 k-points): 22 s on 4 vCPUs (Intel Xeon).", "Our DFT code, HSE06 single point with band energies (28 atoms, 12 k-points, bands at 1 k-point): 2.5 min on 16 vCPUs (Intel Xeon).", "Our DFT code, r²SCAN single point with band energies (28 atoms, 45 k-points, bands at 4 k-points): 13 s on 16 vCPUs (AMD EPYC).", "Our DFT code, r²SCAN DFPT Γ-point phonons, permittivity and Born charges with their ground state (28 atoms, 16 k-points, further k-points of its own for the field's response): 1.8 min on 16 vCPUs (Intel Xeon).", "pydefect, finite-size charge corrections, 25 runs: 2 to 3 s each on 4 vCPUs, summing to 56 s.", "Its runs, timed or not, include those on the perfect crystal, and any on an element, but not those behind its hull of competing phases."]}}